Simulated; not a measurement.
{"formula": "Sr3Mg2In7", "space_group": "R-3m", "property": "electric field gradients and quadrupole couplings", "method": {"name": "r²SCAN", "program": "dft", "known_error": "In our tests on 74 crystals, 83 quadrupole couplings of various elements lay typically 10% from the measured ones, and within 25% four times in five, though small ones can be far off."}, "notes": ["The gradients are for atoms at rest. Vzz is the tensor's principal value of largest size. A coupling is the size of eQVzz/h, for the isotope's tabulated quadrupole moment Q (Stone, IAEA, INDC(NDS)-0833, 2021). A site's number counts its element's sites in the structure's order.", "Spin–orbit coupling is left out, which can move the gradients at and beside In. In our tests it moved some heavy elements' by next to nothing, and Bi's in Bi₂Se₃ by over half."], "caution": "Some of these results are doubtful; see the notes after them.", "values": {"sites": {"Sr1": {"Vzz_1e21_V_per_m2": 1.9, "asymmetry": 0.0, "isotope": "87Sr", "quadrupole_coupling_size_MHz": 14.0, "highest_NQR_line_MHz": 2.33}, "Sr2": {"Vzz_1e21_V_per_m2": 0.43, "asymmetry": 0.0, "isotope": "87Sr", "quadrupole_coupling_size_MHz": 3.16, "highest_NQR_line_MHz": 0.527}, "Mg": {"Vzz_1e21_V_per_m2": -0.7, "asymmetry": 0.0, "isotope": "25Mg", "quadrupole_coupling_size_MHz": 3.36, "highest_NQR_line_MHz": 1.01}, "In1": {"Vzz_1e21_V_per_m2": 4.32, "asymmetry": 0.0, "Vzz_axis": "along c", "isotope": "115In", "quadrupole_coupling_size_MHz": 80.7, "highest_NQR_line_MHz": 13.4}, "In2": {"Vzz_1e21_V_per_m2": 5.5, "asymmetry": 0.72, "Vzz_axis": "at 61° to its shortest bond (to Mg)", "isotope": "115In", "quadrupole_coupling_size_MHz": 103, "highest_NQR_line_MHz": 16.4}}}, "structure": {"cell": {"a": 6.313, "c": 29.103}, "sites": [["Sr", "3a", 0, 0, 0], ["Sr", "6c", 0, 0, 0.1415], ["Mg", "6c", 0, 0, 0.3356], ["In", "3b", 0, 0, 0.5], ["In", "18h", 0.1625, 0.8375, 0.2513]], "relaxed_in": "r²SCAN", "starting_structure": "a calculated one from the Alexandria database"}, "ground_state": {"method": "r²SCAN", "program": "dft", "energy_above_hull_meV_per_atom": 75, "magnetic_order": "none"}, "notes_on_the_results": {"notes": ["At In1, a coarser mesh of k-points changes the gradient by 13%.", "At In2, a coarser mesh of k-points changes the gradient by 7%.", "By Löwdin's projections, In1's p orbital along the axis of Vzz holds 0.59 electrons, and the two across it 0.74 each on average; In2's p orbital along the axis of Vzz holds 0.66 electrons, and the two across it 0.86 each on average. These counts move charge from anions to cations, so they compare only between sites with like neighbours, and to about 0.03 electron. In our tests such counts followed large changes of a gradient, but not always those of about 10%.", "At Sr1, Sr2 and Mg, a coarser mesh of k-points may change the gradient by up to a quarter, or by 0.04 × 10²¹ V/m² where it is small."]}, "run_times": {"this_property": ["r²SCAN single point with electric field gradients (12 atoms, 700 k-points): 11 s on 16 vCPUs (AMD EPYC).", "r²SCAN single point with electric field gradients (12 atoms, 256 k-points): 20 s on 4 vCPUs (AMD EPYC).", "r²SCAN single point (12 atoms, 256 k-points): 28 s on 4 vCPUs (AMD EPYC).", "Together these used 6.1 vCPU-minutes."]}}